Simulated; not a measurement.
{"formula": "Li2PbPdCl8", "space_group": "P-1", "property": "relaxed structure and formation energy", "method": {"name": "r²SCAN+rVV10", "program": "dft"}, "notes": ["The values with spin–orbit coupling rest on a further run, with no atom moved. All the others leave it out. In our tests on four compounds of Pb, formation energies lay 0.12 eV per atom below measured enthalpies on average without the coupling, and 0.03 below with it.", "The hull is built from a list of measured and predicted phases of these elements, in the same method. Most of those were relaxed by a learned potential and then loosely by DFT, which in a few left the potential's cell as it was.", "In our tests the cohesive energies of 22 transition metals missed by 0.4 eV per atom on average, and a compound carries its elements' errors in proportion.", "Without spin–orbit coupling, which lowers free atoms of Tl, Pb, Bi and Po, the cohesive energy is too high.", "A label such as Cl1 counts that element's sites, in the structure's order.", "The formation energy is relative to bcc Li, fcc Pb, fcc Pd (ferromagnetic in r²SCAN+rVV10, unlike the real metal; the moments lower that metal by about 10 meV per Pd atom) and Cl₂ molecules.", "Our list of phases has no other structure of this formula, so none was compared."], "caution": "Some of these results are doubtful; see the notes after them.", "values": {"formation_energy_eV_per_atom": -1.274, "energy_above_hull_meV_per_atom": 76, "cohesive_energy_eV_per_atom": 3.05, "band_gap_eV": 0.75, "gap_is_direct": false, "least_direct_gap_eV": 0.81, "density_g_per_cm3": 3.63, "volume_Å3_per_atom": 23.27, "magnetic_order": "none", "formation_energy_with_spin_orbit_eV_per_atom": -1.249, "band_gap_with_spin_orbit_eV": 0.74, "least_direct_gap_with_spin_orbit_eV": 0.79, "dimensions_of_bonding": 3, "is_polar": false, "nearest_neighbours_Å": {"Pd–Cl": 2.32, "Li–Cl": 2.35, "Pb–Cl": 2.85}, "neighbours": {"Li": "4 Cl at 2.35 to 2.53 Å [LiCl₄, with angles of 93 to 138°]", "Pb": "6 Cl (2 at 2.85, 2 at 2.91 and 2 at 3.02 Å) [PbCl₆ octahedron, angles 69 to 111°]", "Pd": "6 Cl (2 at 2.32, 2 at 2.33 and 2 at 2.34 Å) [PdCl₆ octahedron]", "Cl1": "1 Pd at 2.34 Å, 1 Li at 2.53 Å and 1 Pb at 3.02 Å", "Cl2": "1 Pd at 2.33 Å and 1 Pb at 2.91 Å (Pd–Cl–Pb 100°)", "Cl3": "1 Pd at 2.32 Å and 1 Li at 2.40 Å", "Cl4": "2 Li at 2.35 and 2.37 Å (87° apart) and 1 Pb at 2.85 Å"}, "shortest_distances_of_other_pairs_Å": {"Li–Li": 3.25, "Li–Pd": 3.75}, "lowest_mixture_of_other_formulas": [{"formula": "Li2PdCl6", "space_group": "R-3", "share_of_atoms": 0.75, "formation_energy_eV_per_atom": -1.313, "structure_is_from": "our own calculations"}, {"formula": "PbCl2", "space_group": "Pnma", "share_of_atoms": 0.25, "formation_energy_eV_per_atom": -1.464, "structure_is_from": "the Materials Project"}], "energy_above_that_mixture_meV_per_atom": 76}, "structure": {"cell": {"a": 6.164, "b": 6.264, "c": 7.896, "alpha": 68.24, "beta": 83.4, "gamma": 81.19}, "sites": [["Li", "2i", 0.478, 0.5062, 0.795], ["Pb", "1a", 0, 0, 0], ["Pd", "1g", 0, 0.5, 0.5], ["Cl", "2i", 0.0705, 0.498, 0.7858], ["Cl", "2i", 0.1599, 0.8431, 0.3639], ["Cl", "2i", 0.3392, 0.2839, 0.4901], ["Cl", "2i", 0.4289, 0.7935, 0.9283]], "relaxed_in": "r²SCAN+rVV10", "before_relaxation": {"source": "a calculated one from the Alexandria database", "space_group": "P-1", "cell": {"a": 6.441, "b": 6.767, "c": 8.173, "alpha": 66.14, "beta": 84.82, "gamma": 79.92}, "sites": [["Li", "2i", 0.4828, 0.5179, 0.7991], ["Pb", "1a", 0, 0, 0], ["Pd", "1g", 0, 0.5, 0.5], ["Cl", "2i", 0.107, 0.4557, 0.7835], ["Cl", "2i", 0.1515, 0.8231, 0.37], ["Cl", "2i", 0.3205, 0.293, 0.4639], ["Cl", "2i", 0.3991, 0.7795, 0.935]]}}, "notes_on_the_results": {"notes": ["DFT reaches this structure both by itself and after a learned potential has taken the relaxation's first steps. No distortion of lower symmetry was looked for, except any that an order of spins or orbitals brings, so the crystal may be unstable against one.", "Through its 4 Cl, Li shares an edge with 1 Li, and corners with 3 Pb and 2 Pd. Through its 6 Cl, Pb shares edges with 2 Pd, and corners with 6 Li. Through its 6 Cl, Pd shares edges with 2 Pb, and corners with 4 Li.", "No moments survive from a start with parallel spins.", "The band gap is indirect, from a point near k = (0.15, −0.17, 0.26) to the zone-boundary point k = (0, 0.5, 0). The least direct gap lies at the zone-boundary point k = (0, 0.5, 0). Here k is in the reciprocal axes of the conventional cell.", "In our tests on compounds of Rh, Ir, Pd, Pt or Au with oxygen or a halogen, so narrow a gap in r²SCAN+rVV10 was typically 45 to 65% narrower than HSE06's, which may itself be too wide."], "on_the_method": {"known_error": "On compounds with a large volume per atom in our tests, it missed measured formation enthalpies by 0.06 eV per atom and volumes by 1.7% on average. Its competing phases and elements may have used any of our builds. Put on one zero, their energies agreed within 0.13 meV per atom in nine of ten, but about one magnetic run in fifty ended in another state."}}, "run_times": {"relaxation_and_ground_state": ["The learned potential PET-MAD, first guess at the structure, which DFT may not use (12 atoms): 15 s on 4 vCPUs (AMD EPYC).", "r²SCAN+rVV10 single point, 5 runs (12 atoms): from 10 s (36 k-points, spin-polarised) to 21 s (144 k-points) on 16 vCPUs (Intel Xeon), summing to 70 s.", "r²SCAN+rVV10 single point (12 atoms, 48 k-points): 14 s on 4 vCPUs (AMD EPYC).", "r²SCAN+rVV10 relaxation, 3 runs (12 atoms): from 13 s (36 k-points, 2 steps) to 15 s (75 k-points, 7 steps) on 16 vCPUs (Intel Xeon), summing to 42 s.", "r²SCAN+rVV10 single point with band energies, 2 runs (12 atoms, 90 k-points): 10 s (bands at 22 k-points) and 34 s (bands at 266 k-points) on 16 vCPUs (Intel Xeon).", "r²SCAN+rVV10+SOC single point with band energies (12 atoms, 48 k-points, bands at 14 k-points): 18 s on 16 vCPUs (Intel Xeon).", "Together these used 48 vCPU-minutes."]}}